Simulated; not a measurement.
{"formula": "Ca2CuAu4Si3", "space_group": "P-4m2", "property": "optical response and colour of a metal", "method": {"name": "r²SCAN", "program": "dft", "known_error": "In our tests on 21 metals, its reflectance near 633 nm missed the measured one by 4 percentage points in the median, but by 19 to 28 in copper, TiN and AuAl₂, and in an earlier test by 38 in VN."}, "notes": ["The spectrum is that of independent particles, without local fields or spin–orbit coupling. The free electrons' damping isn't calculated, but taken as 0.1 eV. The transitions between bands are smeared by 0.1 eV, and their lifetimes, which would smooth peaks and dips, are left out.", "A reflectance is a flat surface's at normal incidence, and the colour is that of its mirror reflection in daylight. They and ε are means over polarisations. The film is free-standing and has that mean ε, and the sunlight is AM1.5G. The sphere is far smaller than the wavelength, and a value for a range is a mean over photon energy. The dip is the lowest clear local minimum from 390 to 750 nm, and its place is only rough.", "r²SCAN puts the filled d bands of Au too high, so any transitions from them begin too low, in a true metal by some tenths of an eV.", "The lowest plasmon is taken as the first energy at which ε₁ rises through zero with an ε₂ under 2, or under 5 if that zero is sharp. The strongest peak of energy loss can lie far higher. Over 8 eV ε₁ often grazes zero, so the plasmon can be many eV wide, and another zero could have counted. Its energy hasn't been tested against measurement."], "values": {"unscreened_plasma_energy_of_free_electrons_eV": 4.98, "least_unscreened_plasma_energy_over_polarisations_eV": 4.03, "polarisation_of_plasmon_and_onset": "across c", "lowest_plasmon_eV": 13.22, "interband_onset_eV": null, "reflectance_percent": {"450 nm": 54, "550 nm": 50, "633 nm": 55, "650 nm": 56}, "permittivity_at_633_nm": {"ε1": -5.4, "ε2": 14}, "dip_in_reflectance": {"wavelength_nm": 560, "reflectance_percent": 50}, "interband_ε2": {"0.5 eV": 63, "0.75 eV": 37, "1 eV": 22, "1.25 eV": 15, "1.5 eV": 17, "2 eV": 13, "3 eV": 11, "5 eV": 5.8}, "plasmonic_quality_−ε1/ε2_at_633_nm": 0.4, "colour_CIELAB": {"L*": 77, "a*": 3, "b*": -2, "C*": 4}, "sunlight_absorbed_by_an_opaque_piece_percent": 39, "daylight_through_a_10_nm_film_percent": 35, "width_of_hyperbolic_range_eV": 0.0, "absorption_of_a_small_sphere_in_water_um2_per_um3": {"400 to 700 nm": 20, "700 to 1350 nm": 7.2}, "mean_interband_ε2_from_800_to_2500_nm": 28}, "structure": {"cell": {"a": 4.318, "c": 10.121}, "sites": [["Ca", "2g", 0, 0.5, 0.2472], ["Cu", "1a", 0, 0, 0], ["Au", "1c", 0.5, 0.5, 0.5], ["Au", "1d", 0, 0, 0.5], ["Au", "2g", 0, 0.5, 0.8713], ["Si", "1b", 0.5, 0.5, 0], ["Si", "2g", 0, 0.5, 0.6344]], "relaxed_in": "r²SCAN", "starting_structure": "a calculated one from the Alexandria database"}, "ground_state": {"method": "r²SCAN", "program": "dft", "energy_above_hull_meV_per_atom": 41, "magnetic_order": "none"}, "notes_on_the_results": {"notes": ["The free electrons' plasma energy is 4.98 eV (5.4 across c and 4.0 along c). The plasmon is given for light polarised across c, where the crystal conducts best. That polarisation's ε₁ first rises through zero at 2.01 eV, but with an ε₂ of 11 that is too damped to count as a plasmon. The lowest zero that is sharp, or has little loss, is the plasmon at 13.22 eV.", "Up to 8 eV, the mean ε₂ of the transitions between bands has a local peak of 16 at 2.8 eV. For light polarised across c, the ε₂ of the transitions between bands is already over 1 at 0.3 eV, the lowest energy that is looked at, so no onset is given. A clear window, in which it stays under 1 just above the plasmon, is looked for only where the plasmon lies under 5 eV.", "At 633 nm, by axis, ε is −0.92 + 12i across c and −15 + 17i along c. Depending on the polarisation, it reflects 47% across c and 71% along c, a contrast of 24 points.", "The absorption of a small sphere of it in water has no strong, clear peak between 0.5 and 5 eV, but rises to 68 μm² per μm³ by 5 eV. The sphere's plasmon needs ε₁ near −3.5 and a small ε₂.", "From 3.25 eV to 4.04 eV, ε₁ is negative for one polarisation and positive for another, and that is the widest of several such stretches. But to count as hyperbolic it has to be larger in size than ε₂ in both, and no such range is 0.05 eV wide. Within that stretch it comes nearest at 3.48 eV, where ε is −3.5 + 8.7i across c and 1.5 + 6.9i along c."]}, "run_times": {"this_property": ["r²SCAN single point with independent-particle optics (10 atoms, 294 k-points, 147-point k-mesh for the optics, 132 bands, k·p interpolation between the k-points): 81 s on 4 vCPUs (AMD EPYC)."]}}